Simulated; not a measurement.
{"formula": "LiGeN", "space_group": "P6_3mc", "property": "band gap", "method": {"name": "HSE06, without phonons or spin–orbit coupling, but for the values that name the coupling", "program": "dft", "known_error": "In our tests on 150 semiconductors to which it gave 1 to 4 eV, HSE06 missed the measured gap by 0.3 eV on average, and was up to about 1 eV too narrow in ionic ones."}, "notes": ["HSE06's band edges were sought on its k-mesh, at points where the ground state's bands lie at or near their edges, and where its own levels pointed to a narrower gap. So a place that symmetry doesn't fix is usually taken from those bands, and is only rough.", "Coordinates of k are in the reciprocal axes of the conventional cell."], "values": {"band_gap_eV": 2.22, "gap_type": "indirect", "valence_top_at": "K", "conduction_bottom_at": "M", "least_direct_gap_eV": 3.15, "least_direct_gap_at": "near k = (0.36, 0.29, 0)", "band_gap_with_spin_orbit_eV": 2.21}, "structure": {"cell": {"a": 2.98, "c": 9.299}, "sites": [["Li", "2b", "1/3", "2/3", 0], ["Ge", "2a", 0, 0, 0.2456], ["N", "2b", "1/3", "2/3", 0.6412]], "relaxed_in": "r²SCAN+rVV10", "starting_structure": "a calculated one from the Materials Project"}, "ground_state": {"method": "r²SCAN+rVV10", "program": "dft", "energy_above_hull_meV_per_atom": 99, "band_gap_eV": 1.81, "magnetic_order": "none"}, "notes_on_the_results": {"notes": ["The gap with spin–orbit coupling is HSE06's, less the 0.01 eV that the coupling takes from the gap in r²SCAN on this structure."]}, "run_times": {"this_property": ["HSE06 single point with band energies (6 atoms, 192 k-points, bands at 4 k-points): 15 s on 16 vCPUs (Intel Xeon).", "r²SCAN single point, 2 runs (6 atoms): 5 s (192 k-points) and 8 s (588 k-points) on 4 vCPUs (Intel Xeon).", "r²SCAN single point with band energies, 3 runs (6 atoms, 192 k-points): from 8 s (bands at 10 k-points) to 14 s (bands at 92 k-points) on 4 vCPUs (Intel Xeon), summing to 32 s.", "r²SCAN+SOC single point with band energies (6 atoms, 192 k-points, with a search for the band edges over many further k-points): 4 s on 16 vCPUs (AMD EPYC).", "Together these used 8.1 vCPU-minutes.", "Of these, the runs added for a study of the band edges with spin–orbit coupling (methods run: r²SCAN, r²SCAN+SOC) used 4.1 vCPU-minutes.", "A calculation may also rest on runs that weren't added for it."]}}